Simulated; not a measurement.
{"formula": "Ba3HfF10", "space_group": "Cmcm", "property": "lattice thermal conductivity", "of": {"temperature_K": 300}, "method": {"name": "the phonons' Boltzmann equation with three-phonon, four-phonon and isotope scattering, and wave-like tunnelling between branches, on forces from r²SCAN", "program": "The DFT code, phono3py 4.13 and FourPhonon 1.3, with our own scripts for the force constants", "known_error": "In our test of r²SCAN near 300 K on 7 crystals with such strongly damped phonons, it was typically a factor of 1.4 from the measured value, and mostly too low."}, "notes": ["The crystal is taken as perfectly ordered, and any mixing of its elements on one kind of site, as in a solid solution, would usually lower the conductivity, and greatly if their masses differ widely.", "The conductivity is a mean over directions, for the perfect lattice as it is at 0 K, whether or not that survives to this temperature.", "The force constants were fitted to the forces in 50 randomly displaced supercells, with Born charges found by perturbation theory with r²SCAN.", "The strongest bonds set the cubic forces' share, which says little of a loosely held atom.", "The carriers' medians are weighted by the heat that each mode carries, and that of the free path needn't be the product of the other two. These medians follow whichever modes still carry the heat, so more scattering can raise them.", "Branches are counted from the lowest at each wavevector.", "The phonons' mesh has 210 wavevectors, and a listed mode's share of the heat is that of all its equivalent wavevectors together. The modes nearest Γ also stand for the longer waves that the mesh misses, so their shares, and those of the lowest frequencies, depend on the mesh. The four-phonon rates are sampled at random, so the lifetime and share of a mode that is scattered mostly that way can be far off.", "Tunnelling between branches is in the conductivity, and is left out of the shares of the heat and of the medians.", "An element's sites are numbered in the order in which the structure lists them.", "Wavevectors q are in the reciprocal axes of the conventional cell. After ≡ comes the shortest equivalent one.", "The values leave out spin–orbit coupling.", "The remaining notes are on the crystal's structure and ground state.", "The gap of a halide in r²SCAN is typically 25 to 35% too narrow, by our tests."], "caution": "Some of these results are doubtful; see the notes after them.", "values": {"conductivity_W_per_m_K": 0.91, "conductivity_by_axis_W_per_m_K": {"a": 0.9, "b": 0.69, "c": 1.2}, "isotopically_pure_conductivity_W_per_m_K": 0.91, "conductivity_in_100_nm_grains_W_per_m_K": 0.86, "conductivity_by_axis_within_one_100_nm_grain_W_per_m_K": {"a": 0.84, "b": 0.62, "c": 1.1}, "frequency_below_which_heat_is_carried_in_100_nm_grains_cm-1": {"50%": 56, "90%": 359}, "percent_of_heat_by_the_lowest_three_branches_in_100_nm_grains": 45, "lattice_thermal_diffusivity_mm2_per_s": 0.39, "isochoric_heat_capacity_MJ_per_m3_K": 2.32, "heat_carriers": {"median_free_path_nm": 2.9, "median_speed_km_per_s": 1.9, "median_lifetime_ps": 1.8, "percent_of_heat_capacity_that_carries_half_the_heat": 1.1}, "frequency_below_which_heat_is_carried_cm-1": {"50%": 48, "90%": 345}, "percent_of_heat_by_frequency_cm-1": {"0 to 50": 52, "50 to 100": 19, "100 to 150": 6, "150 to 200": 4, "200 to 250": 3, "250 to 300": 3, "300 to 350": 3, "350 to 400": 3, "400 to 450": 2, "450 to 500": 5}, "percent_of_heat_by_branch": {"1": 12, "2": 21, "3": 17, "4": 3, "5": 4, "6": 3, "7 to 84": 40}, "modes_that_carry_the_most_heat": [{"branch": 3, "at": "q = (0, 1/3, 0)", "equivalent_wavevectors": 2, "frequency_cm-1": 34, "speed_km_per_s": 3.9, "lifetime_ps": 10, "percent_of_heat": 6.3}, {"branch": 3, "at": "q = (1/5, 0, 0)", "equivalent_wavevectors": 2, "frequency_cm-1": 25, "speed_km_per_s": 4.0, "lifetime_ps": 11, "percent_of_heat": 4.3}, {"branch": 3, "at": "q = (0, 0, 1/7)", "equivalent_wavevectors": 2, "frequency_cm-1": 32, "speed_km_per_s": 3.8, "lifetime_ps": 6.2, "percent_of_heat": 3.2}, {"branch": 1, "at": "q = (1/5, 1/3, 0)", "equivalent_wavevectors": 4, "frequency_cm-1": 21, "speed_km_per_s": 2.0, "lifetime_ps": 12, "percent_of_heat": 2.8}, {"branch": 2, "at": "q = (1/5, 0, 0)", "equivalent_wavevectors": 2, "frequency_cm-1": 13, "speed_km_per_s": 2.2, "lifetime_ps": 22, "percent_of_heat": 2.7}, {"branch": 2, "at": "q = (0, 0, 1/7)", "equivalent_wavevectors": 2, "frequency_cm-1": 18, "speed_km_per_s": 2.2, "lifetime_ps": 14, "percent_of_heat": 2.6}, {"branch": 2, "at": "q = (0, 1/3, 0)", "equivalent_wavevectors": 2, "frequency_cm-1": 18, "speed_km_per_s": 2.1, "lifetime_ps": 14, "percent_of_heat": 2.5}, {"branch": 2, "at": "q = (1/5, 0, 1/7)", "equivalent_wavevectors": 4, "frequency_cm-1": 22, "speed_km_per_s": 2.2, "lifetime_ps": 9.2, "percent_of_heat": 2.5}], "heat_capacity_weighted_anharmonic_linewidth_percent_of_frequency": 6.8, "cubic_forces_at_classical_thermal_displacements_percent_of_harmonic": 18, "four_phonon_percent_of_heat_carrying_phonons_scattering": 21, "tunnelling_percent_of_conductivity": 46}, "structure": {"cell": {"a": 10.964, "b": 13.302, "c": 6.084}, "sites": [["Ba", "4c", 0, 0.1117, 0.25], ["Ba", "8g", 0.2133, 0.3884, 0.25], ["Hf", "4c", 0, 0.68, 0.25], ["F", "8e", 0.1387, 0, 0], ["F", "8f", 0, 0.3976, 0.0394], ["F", "8g", 0.1621, 0.5961, 0.25], ["F", "16h", 0.1165, 0.2315, 0.5412]], "relaxed_in": "r²SCAN", "starting_structure": "a guess, made by putting other elements into another crystal's structure, and relaxing or resizing it with learned potentials"}, "ground_state": {"method": "r²SCAN", "program": "dft", "energy_above_hull_meV_per_atom": 4, "magnetic_order": "none"}, "notes_on_the_results": {"notes": ["The conductivity would be 21% higher without four-phonon scattering, and unchanged in the relaxation-time approximation.", "Our own correction for the longest sound waves, which phono3py's mesh samples poorly, gives 8% of the conductivity.", "The grains' walls are taken to scatter every phonon. The conductivity in grains includes 0.42 W/(m K) of tunnelling, which was calculated again with the walls' scattering added to the modes' widths. The values by axis within one grain include tunnelling.", "Tunnelling isn't calculated again for the mean values without four-phonon scattering and with one isotope of each element, but is held at 0.42 W/(m K).", "By the fitted force constants, the lowest optical mode at Γ is 40 cm⁻¹, moving the atoms mostly along c, with 74% of its kinetic energy on Ba (74% on Ba2) and 26% on F; and the lowest mode of the waves that double the cell, at the zone-boundary point q = (1, 0, 0) ≡ (0, 1, 0), is 27 cm⁻¹, with 78% of its kinetic energy on F (41% on F2 and 21% on F4) and 21% on Ba (14% on Ba2). Under 40 cm⁻¹ the fit can be off by tens of cm⁻¹, and can hide a weak instability. A mode can be low because its atoms are heavy, so these shares needn't show which atom is held most loosely.", "At 300 K its phonons are strongly damped. Heat then also shifts their frequencies, which is left out, and can change the value by a third or more.", "A separate calculation of its harmonic spectrum, by frozen waves, found no imaginary mode at its own wavevectors."]}, "run_times": {"this_property": ["Drawing of randomly displaced supercells: 2 s on 4 vCPUs (Intel Xeon).", "r²SCAN single point, 52 runs: from 10 s (112 atoms, 2 k-points) to 43 s (140 atoms, 4 k-points) on 16 vCPUs, summing to 17 min.", "r²SCAN single point, 2 runs (84 atoms, 2 k-points): 12 to 24 s each on 4 vCPUs (AMD EPYC).", "r²SCAN DFPT permittivity and Born charges with their ground state (28 atoms, 24 k-points, further k-points of its own for the field's response): 18 s on 16 vCPUs (AMD EPYC).", "phono3py and FourPhonon, phonon Boltzmann transport with three-phonon scattering and randomly sampled four-phonon processes, after a fit of force constants to given forces (28 atoms, 210 three-phonon q-points): 3.7 min on 16 vCPUs (AMD EPYC).", "Together these used 5.7 vCPU-hours."]}}